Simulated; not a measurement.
{"formula": "Sr2CaNpO6", "space_group": "P2_1/c", "property": "effective masses", "method": {"name": "r²SCAN without spin–orbit coupling or phonons, as the bare bands' conductivity masses, averaged over each edge's carriers at 300 K", "program": "The DFT code and BoltzTraP2 26.3.1"}, "notes": ["A carrier's mass is the harmonic mean over directions.", "The distance to the next band is the least at one k-point, among the states within 0.1 eV of the edge.", "A density-of-states mass is that of one band with both spins which would hold as many carriers.", "The moments are held in their order, which a real crystal may have lost at 300 K. Another order, even of nearly the same energy, can halve or double a heavy mass.", "Values are capped at 50 mₑ. A heavier mass is only rough, and the interpolation's noise can make it far too light.", "In reality an actinide's 5f bands are much changed by spin–orbit coupling and by correlation, which are left out, so the figures for any edge that is made of them are only a rough guide.", "Coordinates of k are in the reciprocal axes of the conventional cell.", "The remaining notes are on the crystal's structure and ground state.", "A partly filled 5f shell has several states in r²SCAN, and a calculation can end in one that is up to 0.1 eV per atom above the lowest, with another gap and another ranking of the magnetic orders.", "The ground state's moments on neptunium are the spins alone, without the orbital moments that spin–orbit coupling brings. The real moments on neptunium, and their order, may be quite different, or they may vanish.", "r²SCAN puts the filled 5f levels of neptunium too high and the empty ones too low, so the real gap may be much wider than r²SCAN's, as it was by 1.5 to 2 eV in our tests of three dioxides.", "With spin–orbit coupling a gap in r²SCAN is usually too narrow, so it needn't be nearer the real one than the gap without.", "r²SCAN can choose the wrong magnetic order, or give one to a crystal that really has none."], "caution": "Some of these results are doubtful; see the notes after them.", "structure": {"cell": {"a": 5.908, "b": 6.061, "c": 10.268, "beta": 124.99}, "sites": [["Sr", "4e", 0.2355, 0.0477, 0.7479], ["Ca", "2a", 0, 0, 0], ["Np", "2d", 0.5, 0, 0.5], ["O", "4e", 0.1708, 0.1889, 0.4524], ["O", "4e", 0.2548, 0.7208, 0.4413], ["O", "4e", 0.3662, 0.0398, 0.2661]], "relaxed_in": "r²SCAN", "starting_structure": "a calculated one from the Alexandria database"}, "values": {"electron_mass_mₑ": 14, "electron_masses_by_direction_mₑ": {"at 5° from the normal to the ab plane": 10, "at 5° from a": 16, "along b": 19}, "electron_density_of_states_mass_mₑ": 6.0, "effective_density_of_conduction_states_at_300_K_per_cm3": 3.7e+20, "conduction_bottom_at": "zone-boundary point k = (0.5, 0, 0)", "distance_to_the_next_conduction_band_of_its_spin_eV": 0.0, "distance_to_the_conduction_bottom_of_the_other_spin_eV": 0.09, "hole_mass_mₑ": "over 50", "hole_masses_by_direction_mₑ": {"at 12° from c": "over 50", "along b": "over 50", "at 12° from the normal to the bc plane": "over 50"}, "hole_density_of_states_mass_mₑ": 33, "effective_density_of_valence_states_at_300_K_per_cm3": 4.8e+21, "valence_top_at": "Γ", "distance_to_the_next_valence_band_of_its_spin_eV": 0.0, "distance_to_the_valence_top_of_the_other_spin_eV": 0.73}, "ground_state": {"method": "r²SCAN", "program": "dft", "energy_above_hull_meV_per_atom": 0, "magnetic_order": "ferromagnetic", "kind_of_order_is_decided_in_this_method": false}, "notes_on_the_results": {"notes": ["The valence band comes within 0.02 eV of its top at the zone-boundary point k = (0.5, 0, 0) too.", "Holes, whose edge lies at Γ: 440 mₑ at 12° from c, 1300 along b and 2000 at 12° from the normal to the bc plane, with a harmonic mean of 850. Their band comes within 0.02 eV of that edge at the zone-boundary point k = (0.5, 0, 0), where the gap counts as direct. Their density-of-states mass, that of one band with both spins which would hold as many carriers as all their valleys do, is 33.2 mₑ. At the edge's own wavevector, the next band of its spin lies 0.01 eV lower. Among the states within 0.1 eV of the edge, that vertical distance falls to zero. The other spin's edge lies about 0.73 eV lower.", "HSE06 puts a band edge in another valley, so the masses may differ from these.", "HSE06 puts the valence top in the other spin, so the holes' masses may differ from these.", "The gap of these bands, 2.25 eV, is well under HSE06's, 4.24, so their edges may be other states than the real ones, or have other shapes.", "The remaining notes are on the crystal's structure and ground state.", "The magnetic order is undecided, since the lowest states are too close to rank with confidence."], "on_the_method": {"known_error": "We have no test on magnets or on bands as narrow as its electrons' and holes', whose masses depend strongly on the functional, and whose real carriers often hop as small polarons."}}, "run_times": {"this_property": ["r²SCAN single point with band energies, 6 runs (20 atoms, 144 k-points, spin-polarised): from 33 s (bands at 63 k-points) to 2.2 min (bands at 320 k-points) on 16 vCPUs, summing to 7.0 min.", "BoltzTraP2, band interpolation and Boltzmann transport (20 atoms, 16 bands, 241 irreducible k-points): 7 s on 4 vCPUs (AMD EPYC).", "Together these used 1.9 vCPU-hours."]}}